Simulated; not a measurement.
{"fragment": "CH3", "formula": "CH3", "covered_by": "F*, 12 in the cell, or 10.8 a nm²", "face": "Mo(321)", "about": "Part of a network of reactions for the thermal atomic layer deposition of Mo on itself. The slab was cut from the crystal at rev-vdW-DF2's lattice (a = 3.149 Å), and is 8.2 Å thick, with its lowest 45% of atoms held. It has narrow (110) terraces, between close-packed steps. In rev-vdW-DF2's tests of this slab with Cl, CO and an adatom, a finer k-mesh than the energies' moved an energy of adsorption by up to 0.02 eV (0.9%), a wider cell (where the site was the same) by 0.010 eV (0.5%), and more held layers by 0.007 eV (0.4%), where the percentages are of those energies' mean size.", "method": "Plane-wave PAW DFT in our DFT code. rev-vdW-DF2 made the structures and vibrations, from starts that learned potentials proposed, and r²SCAN+rVV10, optB88-vdW and RPBE are single points on those structures. optB88-vdW is close kin to rev-vdW-DF2, so their agreement shows little. RPBE has no dispersion, so it binds large fragments too weakly, to the slab and to each other. A star marks what is adsorbed. Energies are electronic, with no zero-point energy unless they say so. PET-MAD ran with D3 dispersion. The slab is Mo66, with its lowest 30 atoms held, in a cell of 1.11 nm² by 25 Å, with a dipole correction. Its k-mesh is 2×2 shifted for structures and 3×3 for energies, which are extrapolated from a Gaussian smearing of 0.2 eV. Each energy had a search for lower electronic states. rev-vdW-DF2's also tested for a magnet, and the other methods have spin only where it found one. In a bond or a structure the slab's atoms are marked (s) and the layer's (l), and z is from the slab's highest atom under the layer alone. Atoms count as bonded within 1.22 times the sum of their covalent radii plus 0.1 Å, and hollows of different stacking aren't told apart. Wavenumbers are with the slab held still, so by the reduced mass the stretch of a bond to one of its atoms is too low, by up to about half where that atom is much the lighter. The layer is held still too, so the stretch of a heavy atom's bond to one of its light atoms can be several times too low. The layer's copies are spectators, and whatever the equation names is added to them. Every structure has that same count, which stay whole on the slab but are arranged anew, and its energy is taken against the layer alone, as its own search arranged it, which needn't be the lowest way. What is added can squeeze the spectators into the rest of a small cell, which can cost more than on a wide face at this coverage. Only a metal atom that is added, bare or in a complex, may bond to spectators, and not if one of its ligands is their like. Any other bond to one counts as another species, and so as another step. Whether such a layer would form, or last at a process's temperature, isn't tested here.", "the_layer_alone_in_rev-vdW-DF2": {"copies_by_their_bonds": {"F to 2 Mo": 6, "F to 3 Mo": 6}}, "known_errors": ["Against 9 binding energies of H, O and small molecules on Ru, Rh and Ir, derived from measurements, the mean absolute error was 0.33 eV (29% of the mean size) in rev-vdW-DF2, 0.49 (43%) in r²SCAN+rVV10, 0.33 (29%) in optB88-vdW and 0.29 (25%) in RPBE. In rev-vdW-DF2, all of them were too strong. RPBE's error is mostly that of NH₃ and two alkanes, which it binds too weakly or not at all. In rev-vdW-DF2, 7 differences between them of over 0.2 eV (0.61 on average) were 25% off, and 100% had the right sign. So rev-vdW-DF2 missed our pass mark (0.2 eV and 25%, with differences under 50% off and 85% right in sign). Trends between faces are barely tested. No measured case had a halogen, a precursor or a large ligand, or was on Mo or a compound.", "That check is of clean faces. Among spectators only two values were checked, water's binding among O on Ru and CO's barrier to burning among O on Rh (with 0.44 of a layer, against the measured 0.5), and the mean absolute error was 0.18 eV (20% of the mean size) in rev-vdW-DF2, 0.33 (37%) in r²SCAN+rVV10, 0.18 (21%) in optB88-vdW and 0.27 (30%) in RPBE. These are too few for a pass.", "A lower arrangement may exist. A fragment that is no step's reactant has seldom had such a start.", "Of 161 random states and tops on covered faces, a search twice as long from another seed found one lower by over 0.1 eV for 29 (18%), by 1.12 eV at most, and only a higher one for 25. It found one for 1 of the 2 that had none.", "In 14 random cases with no spin in the narrower cells, VASP's r²SCAN+rVV10 gave the saddles' heights over their two ends within 0.008 eV of this program's on average (1.0% of their mean size), and 0.04 eV at worst."], "search": "The learned potential PET-MAD relaxed 68 starts, and then 32 changes to the lowest. One more had DFT's state on the clean face, held while the spectators settled. Some were set aside, as it bonded to a spectator (9 starts). Another learned potential relaxed the lowest again. DFT relaxed 6 of the proposed structures.", "reaction": "CH3(g) → CH3*", "its_energy_eV": {"covered": {"rev-vdW-DF2": -1.86, "r²SCAN+rVV10": -1.79, "optB88-vdW": -1.79, "RPBE": -1.14, "range": "0.72 eV, 44% of their mean size (0.07 eV without RPBE)", "signs": "agree"}, "clean": {"rev-vdW-DF2": -2.82, "r²SCAN+rVV10": -2.82, "optB88-vdW": -2.76, "RPBE": -2.34}}, "rise_from_the_clean_face_eV": {"rev-vdW-DF2": 0.96, "r²SCAN+rVV10": 1.04, "optB88-vdW": 0.97, "RPBE": 1.2, "range": "0.24 eV, 23% of their mean size (0.08 eV without RPBE)", "signs": "agree"}, "in_rev-vdW-DF2": {"bonded": "C to 2 Mo", "bonded_on_the_clean_face": "C to 2 Mo", "bonds_to_the_slab_Å": {"C1–Mo(s)": [2.32, 2.41]}, "own_bonds_Å": {"C1–H2": 1.11, "C1–H3": 1.1, "C1–H4": 1.1}, "bader_charge_e": -0.34, "bader_charges_e": {"C1": -0.45, "H2": 0.03, "H3": 0.04, "H4": 0.05}, "work_function_eV": {"the_layer_alone": 5.55, "with_it": 5.61}, "wavenumbers_cm-1": "104 190 257 380 594 664 1219 1323 1394 2842 2932 3000", "to_the_nearest_spectators_Å": ["H2–F(l) 2.31", "H3–F(l) 2.66", "H3–F(l) 2.69"], "structure_Å": "C1 0.00 0.00 1.13; H2 -0.86 0.67 1.38; H3 0.79 0.31 1.84; H4 -0.33 -1.01 1.40; Mo(s) 1.12 -0.55 -0.83; Mo(s) -0.76 1.18 -0.83; F(l) -2.78 1.29 0.27; F(l) 1.43 2.87 1.51; F(l) 3.38 0.94 1.50"}, "run_times": ["a search for a fragment's layers with the learned potential PET-MAD (92 atoms): 2,393 s on 16 vCPUs (AMD EPYC).", "anneals by molecular dynamics, and relaxations with a learned potential, and not DFT (78 atoms): 131 s on one shared H100.", "relaxations with a learned potential, and not DFT, 2 runs (78 to 82 atoms): 1 to 2 s each on one shared H100.", "rev-vdW-DF2 relaxation of a slab in our DFT code, 10 runs (78 to 82 atoms): 88 to 253 s each on 16 vCPUs (AMD EPYC, Intel Xeon).", "rev-vdW-DF2 single point on a slab in our DFT code, with a search for lower electronic states, 3 runs (78 to 82 atoms): 23 to 538 s each on 16 vCPUs (AMD EPYC, Intel Xeon).", "a search for a fragment's poses with the learned potential PET-MAD (70 atoms): 120 s on 16 vCPUs (Intel Xeon).", "a search for a fragment's poses among spectators with the learned potential PET-MAD (82 atoms): 172 s on 16 vCPUs (Intel Xeon).", "a search for spectators' places around a held fragment with the learned potential PET-MAD (82 atoms): 118 s on 16 vCPUs (AMD EPYC).", "r²SCAN+rVV10 single point on a slab in our DFT code, with a search for lower electronic states, 2 runs (78 to 82 atoms): 198 to 391 s each on 16 vCPUs (AMD EPYC, Intel Xeon).", "optB88-vdW single point on a slab in our DFT code, with a search for lower electronic states, 2 runs (78 to 82 atoms): 85 s each on 16 vCPUs (AMD EPYC).", "RPBE single point on a slab in our DFT code, with a search for lower electronic states, 2 runs (78 to 82 atoms): 56 to 191 s each on 16 vCPUs (AMD EPYC, Intel Xeon).", "rev-vdW-DF2 force constants of an adsorbate by finite differences in our DFT code (82 atoms): 578 s on 16 vCPUs (AMD EPYC)."]}